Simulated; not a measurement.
{"title": "The residual resistivity of RuAl (CsCl type) with Ag on sites of Ru, 2.8 for each 100 of all its sites, which is 6% of its Ru sites", "composition, at.%": {"Ru": 47.2, "Al": 50.0, "Ag": 2.8}, "the perfect crystal": "RuAl (CsCl type), Pm-3m (221)", "series": ["The residual resistivity of RuAl (CsCl type) with Ag on sites of Ru", "The residual resistivity of RuAl (CsCl type) with defects, about 3 for each 100 of all the crystal's sites", "The residual resistivity of aluminides with Ag on sites of the other element, about 3 for each 100 of all the crystal's sites"], "method": "The Kubo–Greenwood formula, summed by our own script on the levels and velocities of plane-wave PAW DFT in VASP 6.6.1, in r²SCAN, PBEsol and LDA, all on structures that PBEsol relaxed at 400 eV on 2×2×2 k-points. Each method has one self-consistent run on each cell, on 8 other inequivalent k-points, at 400 eV, with a Gaussian smearing of 0.1 eV and the PBE PAW datasets Al, Ru and Ag. The runs have no spin, and no moments were tried. A periodic cell conducts perfectly by itself, so each one's conductivity, as a mean over directions, was summed with an added scattering rate η of 0.1 to 0.5 eV (a Lorentzian's half width), and fitted to 1/(ρ + aη) + cη. The result is the cells' mean ρ, and the extrapolation is our own. The atoms are at rest, so it leaves out phonons, as well as grain boundaries, surfaces, spin–orbit coupling and localisation beyond the cell.", "structures found by": "Three supercells of different shapes each had 106 Ru and 106 Al sites. In each, 6 random Ru atoms were replaced by Ag. Each cell was shaken and relaxed on the learned potential PET-MAD, and PBEsol then relaxed its atoms and its cell. The disorder is frozen in, and wasn't annealed. We didn't calculate whether the crystal would hold so much, or would hold it in this form, so a real film may instead have other defects, clusters or a second phase.", "our tests": "We compared about 680 of our results with about 3 defects for each 100 sites, in PBEsol, with the dilute limit by another method and program, which they needn't match exactly. In hosts with ample carriers, about 530 defects with no spin gave a median of 0.99 times that limit, with four fifths between 0.78 and 1.22 times, and all between 0.3 and 2.5. Another 70 weak scatterers, whose limit is under 5 µΩ·cm, gave 0.8 to 2.3 times, and 34 that were run with spin 0.2 to 1.9. In semimetals and other hosts with few carriers, 46 gave 0.1 to 3.3 times. That leaves out the cases that we call unresolved and ten whose guests lay in another place, and no larger amount was compared. The functionals share these errors, so their spread is no bound on them.", "lab check": "This method narrowly passed its lab check on crystals. r²SCAN (or PBEsol, for three with moments) was off by a factor of 1.32 on average, where our limit for passing is 1.35, against the measured residual resistivities of 21 crystals with 2 to 26% of vacancies or solutes. It gave 0.6 to 1.3 times the measured value, but 3.5 times for one nitride whose perfect crystal is unstable. It put in the right order all ten pairs that differ only in amount, and whose measured values differ by over 20%. None had interstitials or exchanged atoms, and none was of NiAl, TiN, Ru, Mo, Rh or Ir.", "results": {"r²SCAN": {"the residual resistivity, in µΩ·cm": 11.1, "the same from each cell alone, µΩ·cm": [11.3, 10.1, 12.0], "the same from η of 0.2 to 0.6 eV, µΩ·cm": 12.0, "the same for the perfect crystal, which should give zero, µΩ·cm": 0.2, "states at the Fermi level, per eV and atom": 0.71, "the perfect crystal's states there": 0.78}, "PBEsol": {"the residual resistivity, in µΩ·cm": 10.9, "the same from each cell alone, µΩ·cm": [11.1, 10.2, 11.3], "the same from η of 0.2 to 0.6 eV, µΩ·cm": 11.9, "the same for the perfect crystal, which should give zero, µΩ·cm": 0.2, "states at the Fermi level, per eV and atom": 0.74, "the perfect crystal's states there": 0.81}, "LDA": {"the residual resistivity, in µΩ·cm": 10.8, "the same from each cell alone, µΩ·cm": [11.1, 10.2, 11.2], "the same from η of 0.2 to 0.6 eV, µΩ·cm": 11.8, "the same for the perfect crystal, which should give zero, µΩ·cm": 0.2, "states at the Fermi level, per eV and atom": 0.74, "the perfect crystal's states there": 0.81}}, "the methods' range, as % of their mean": 3, "the resistivity over the number of defects for each 100 of all the sites, µΩ·cm": {"r²SCAN": 3.9, "PBEsol": 3.9, "LDA": 3.8}, "the relaxed cells, in PBEsol": {"density, g/cm³": 8.02, "the perfect crystal's density, g/cm³": 8.06, "swelling over the perfect crystal with as many sites, % by volume (unsure by 0.5 points or more)": 0.8, "the largest principal strain of any cell against the perfect crystal, at equal volumes, % (unsure by up to 2 points)": 0.2, "rms move of the atoms from their sites, Å": 0.06, "shortest and typical distance from an atom of the first element to the nearest of the second, Å": {"Ag–Ag": [2.97, 4.69], "Ag–Ru": [2.89, 2.91], "Ag–Al": [2.6, 2.65], "Ru–Ru": [2.91, 2.96], "Ru–Al": [2.49, 2.55], "Al–Al": [2.79, 2.91]}}, "the first cell": {"vectors, Å": [[-0.003, -11.94, 5.97], [2.983, -5.973, -11.946], [14.923, 2.989, 2.986]], "atoms, Å": [["Al", 4.42, -10.54, -7.53], ["Al", 4.48, -16.41, -4.49], ["Al", 4.41, -13.48, -4.41], ["Al", 4.48, -13.43, -1.49], ["Al", 4.36, -10.47, -4.37], ["Al", 4.5, -10.46, -1.5], ["Al", 4.42, -10.39, 1.42], ["Al", 4.43, -10.37, 4.52], ["Al", 4.48, -7.32, -7.46], ["Al", 4.4, -7.39, -4.42], ["Al", 4.5, -7.46, -1.51], ["Al", 4.48, -7.48, 1.48], ["Al", 4.56, -7.53, 4.39], ["Al", 4.48, -4.49, -7.46], ["Al", 4.46, -4.47, -4.46], ["Al", 4.49, -4.46, -1.49], ["Al", 4.46, -4.48, 1.51], ["Al", 7.57, -10.44, -7.59], ["Al", 4.41, -13.48, 1.44], ["Al", 4.44, -1.53, -1.42], ["Al", 4.41, -1.54, 1.44], ["Al", 7.4, -16.35, -4.55], ["Al", 7.53, -13.51, -4.4], ["Al", 7.45, -13.45, -1.49], ["Al", 7.58, -10.46, -4.36], ["Al", 7.45, -10.45, -1.51], ["Al", 7.53, -10.4, 1.41], ["Al", 7.52, -10.39, 4.54], ["Al", 7.45, -7.45, -7.47], ["Al", 7.53, -7.39, -4.42], ["Al", 7.45, -7.45, -1.52], ["Al", 7.47, -7.48, 1.47], ["Al", 7.45, -7.46, 4.47], ["Al", 10.44, -13.44, -4.48], ["Al", 7.4, -4.43, -7.4], ["Al", 7.48, -4.46, -4.47], ["Al", 7.46, -4.46, -1.5], ["Al", 7.46, -4.47, 1.49], ["Al", 10.42, -10.45, -7.46], ["Al", 7.52, -13.49, 1.44], ["Al", 7.52, -1.55, -1.44], ["Al", 7.53, -1.54, 1.42], ["Al", 10.48, -7.53, -7.41], ["Al", 7.53, -10.39, 7.39], ["Al", 10.46, -13.45, -1.49], ["Al", 10.43, -10.46, -4.48], ["Al", 10.45, -10.44, -1.51], ["Al", 10.43, -10.44, 1.49], ["Al", 10.44, -10.44, 4.47], ["Al", 10.44, -7.46, -4.49], ["Al", 10.47, -7.45, -1.5], ["Al", 10.43, -7.47, 1.5], ["Al", 10.46, -7.45, 4.47], ["Al", 13.43, -13.41, -4.49], ["Al", 10.53, -4.44, -7.41], ["Al", 10.47, -4.48, -4.48], ["Al", 10.49, -4.48, -1.5], ["Al", 10.44, -4.5, 1.5], ["Al", 10.44, -4.48, 4.48], ["Al", 10.45, -1.49, -4.47], ["Al", 10.46, -1.49, -1.5], ["Al", 10.43, -1.49, 1.5], ["Al", 13.43, -7.47, -7.47], ["Al", 10.43, 1.5, 1.51], ["Al", 13.43, -13.42, -1.49], ["Al", 13.43, -10.46, -4.48], ["Al", 13.42, -10.45, -1.5], ["Al", 13.43, -10.45, 1.5], ["Al", 13.42, -10.45, 4.48], ["Al", 13.45, -7.46, -4.48], ["Al", 13.43, -7.46, -1.5], ["Al", 13.44, -7.47, 1.5], ["Al", 13.42, -7.48, 4.47], ["Al", 13.42, -7.46, 7.46], ["Al", 13.43, -4.48, -7.46], ["Al", 13.4, -4.55, -4.54], ["Al", 13.37, -4.54, -1.43], ["Al", 13.44, -4.48, 1.48], ["Al", 13.41, -4.48, 4.46], ["Al", 16.41, -10.44, -4.48], ["Al", 13.38, -1.41, -4.52], ["Al", 13.36, -1.42, -1.42], ["Al", 13.43, -1.48, 1.5], ["Al", 13.35, -1.55, 4.4], ["Al", 13.43, 1.5, 1.51], ["Al", 16.34, -4.41, -7.53], ["Al", 16.4, -13.43, -1.5], ["Al", 16.41, -10.45, -1.5], ["Al", 16.39, -10.47, 1.51], ["Al", 1.49, -13.44, 1.5], ["Al", 16.37, -7.52, -4.41], ["Al", 16.43, -7.46, -1.5], ["Al", 1.47, -10.46, -1.49], ["Al", 1.49, -10.46, 1.49], ["Al", 1.49, -10.44, 4.46], ["Al", 16.42, -4.47, -4.47], ["Al", 16.48, -4.53, -1.44], ["Al", 1.46, -7.45, -1.5], ["Al", 1.49, -7.46, 1.49], ["Al", 4.39, -13.48, -7.55], ["Al", 16.45, -1.45, -4.53], ["Al", 1.54, -4.41, -4.4], ["Al", 1.46, -4.47, -1.48], ["Al", 1.55, -4.56, 1.45], ["Al", 1.49, -1.48, -1.48], ["Al", 4.54, -7.39, -10.5], ["Ru", 14.88, -2.97, 5.93], ["Ru", 17.9, -14.91, -2.99], ["Ru", 2.97, -14.93, -5.98], ["Ru", 2.97, -14.94, -2.98], ["Ru", 3.02, -11.96, -5.97], ["Ru", 2.95, -11.97, -2.95], ["Ru", 2.97, -11.94, -0.01], ["Ru", 3.02, -11.93, 2.98], ["Ru", 3.05, -8.96, -6.02], ["Ru", 2.98, -8.96, -2.94], ["Ru", 2.96, -8.94, -0.04], ["Ru", 2.98, -8.96, 2.97], ["Ru", 2.97, -5.99, -8.99], ["Ru", 2.94, -5.95, -5.96], ["Ru", 2.96, -5.95, -2.95], ["Ru", 3.01, -5.99, -0.02], ["Ru", 2.99, -5.99, 3.03], ["Ru", 2.96, -3.0, -5.98], ["Ru", 2.99, -2.96, -2.95], ["Ru", 2.95, -3.01, 0.01], ["Ru", 2.99, 0.03, -0.02], ["Ru", 5.93, -14.85, -5.99], ["Ru", 5.96, -14.93, -2.98], ["Ru", 5.97, -11.95, -3.03], ["Ru", 5.97, -11.95, 0.03], ["Ru", 5.91, -8.96, -8.9], ["Ru", 5.97, -8.95, -3.04], ["Ru", 5.97, -8.96, -0.03], ["Ru", 6.0, -9.02, 2.94], ["Ru", 5.98, -8.95, 5.97], ["Ru", 6.01, -5.96, -8.96], ["Ru", 5.98, -5.98, -5.94], ["Ru", 5.97, -5.95, -2.99], ["Ru", 5.97, -5.97, 0.0], ["Ru", 6.0, -5.99, 2.95], ["Ru", 5.95, -2.97, -5.95], ["Ru", 5.98, -2.94, -2.98], ["Ru", 5.97, -2.99, 0.01], ["Ru", 5.98, -2.93, 2.96], ["Ru", 5.97, 0.0, 0.0], ["Ru", 8.98, -14.99, -2.97], ["Ru", 8.9, -11.95, -5.98], ["Ru", 8.98, -11.97, -2.96], ["Ru", 8.96, -11.94, -0.02], ["Ru", 8.91, -11.94, 2.98], ["Ru", 8.9, -8.96, -5.97], ["Ru", 8.98, -8.94, -2.96], ["Ru", 8.97, -8.93, -0.04], ["Ru", 8.96, -8.95, 2.98], ["Ru", 8.99, -8.91, 5.96], ["Ru", 8.96, -5.96, -6.01], ["Ru", 8.98, -5.94, -2.97], ["Ru", 8.95, -5.97, -0.02], ["Ru", 8.94, -5.97, 2.98], ["Ru", 8.98, -3.0, -5.98], ["Ru", 8.97, -2.99, -2.98], ["Ru", 9.0, -3.02, -0.01], ["Ru", 8.95, -2.99, 2.99], ["Ru", 8.97, 0.0, -0.01], ["Ru", 11.95, -14.92, -2.99], ["Ru", 11.92, -11.94, -5.98], ["Ru", 11.93, -11.94, -2.99], ["Ru", 11.91, -11.92, -0.02], ["Ru", 11.92, -11.93, 2.99], ["Ru", 11.95, -8.98, -5.95], ["Ru", 11.95, -8.96, -3.0], ["Ru", 11.94, -8.96, 0.0], ["Ru", 11.94, -8.96, 2.98], ["Ru", 11.93, -8.96, 5.98], ["Ru", 11.9, -5.98, -8.96], ["Ru", 11.94, -6.0, -5.98], ["Ru", 11.95, -5.98, -2.99], ["Ru", 11.92, -6.0, 0.03], ["Ru", 11.94, -5.97, 2.98], ["Ru", 11.93, -5.97, 5.96], ["Ru", 11.97, -2.97, -5.95], ["Ru", 11.99, -2.98, -2.99], ["Ru", 11.93, -2.98, 0.01], ["Ru", 11.91, -3.01, 2.96], ["Ru", 11.91, 0.03, 0.03], ["Ru", 11.92, 0.01, 2.98], ["Ru", 14.89, -14.9, -3.01], ["Ru", 14.92, -11.93, -2.99], ["Ru", 14.91, -11.93, -0.01], ["Ru", 14.91, -11.97, 3.0], ["Ru", 14.91, -8.96, -5.97], ["Ru", 14.91, -8.97, -2.97], ["Ru", 14.92, -8.96, 0.0], ["Ru", 14.91, -8.96, 2.99], ["Ru", 14.92, -8.95, 5.97], ["Ru", 14.97, -5.98, -5.98], ["Ru", 14.94, -5.93, -2.98], ["Ru", 14.92, -5.98, 0.0], ["Ru", 14.91, -5.98, 2.99], ["Ru", 14.89, -5.99, 5.94], ["Ru", 14.91, -2.98, -5.94], ["Ru", 14.91, -2.98, -0.04], ["Ru", 14.91, -2.99, 2.98], ["Ru", 14.91, 0.02, 0.02], ["Ru", 14.91, 0.01, 3.03], ["Ag", 2.98, -8.96, -9.0], ["Ag", 5.99, -11.96, -5.96], ["Ag", 5.97, -11.94, 2.98], ["Ag", 5.95, -8.98, -5.95], ["Ag", 8.97, -5.96, -8.99], ["Ag", 14.9, -2.97, -2.96]]}, "run_times": ["relaxations with the learned potential PET-MAD, and not DFT, 4 runs (212 atoms): 14 to 30 s each on 4 vCPUs (AMD EPYC, Intel Xeon).", "PBEsol relaxation, in VASP, 4 runs (212 atoms): 563 to 3,803 s each on 32 vCPUs (AMD EPYC).", "r²SCAN single point with optical matrix elements, in VASP, 6 runs (212 atoms): 1,900 to 4,376 s each on 32 vCPUs (AMD EPYC, Intel Xeon).", "PBEsol single point with optical matrix elements, in VASP, 6 runs (212 atoms): 965 to 2,174 s each on 32 vCPUs (AMD EPYC, Intel Xeon).", "LDA single point with optical matrix elements, in VASP, 6 runs (212 atoms): 1,460 to 2,226 s each on 32 vCPUs (AMD EPYC, Intel Xeon)."]}